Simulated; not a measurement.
{"reaction": "GaMe3(SMe2) → GaMe3 + Me2S", "what": "Loss of SMe2 from (dimethyl sulfide)trimethylgallium as a neutral molecule, in the gas", "ligands": {"Me": "methyl", "SMe2": "dimethyl sulfide"}, "about": "Each species is calculated as one uncharged molecule in vacuum, in its lowest form found, whatever its form in a real solid, liquid or vapour. Molecules are chosen to fill series, and some have never been made.", "series": ["Loss of SMe2 from MMe3(SMe2) as a neutral molecule, in the gas", "Loss of L from GaMe3L as a neutral molecule, in the gas", "Loss of SMe2 from Ga(SMe2)Z3 as a neutral molecule, in the gas"], "method": {"program": "The DFT code, in Gaussian basis sets, with all electrons and scalar relativity (X2C).", "structures": "Shapes, conformers and spins were searched with the learned potential OrbMol-v2. The lowest few of each spin were then relaxed in PBE0-D3(BJ), which also gave the harmonic vibrations. That used x2c-TZVPPall on C and H, and the energies' basis on other atoms.", "energies": "Single points on those structures, each with a search for lower electronic states, in x2c-TZVPPall (quadruple zeta from K on) with added diffuse functions, and with no counterpoise correction. Open shells are unrestricted, and so is a singlet where that lowers it. Each species has the spin that is lowest in ωB97M-V, which is the main method. ωB97M(2) is a double hybrid.", "CCSD(T)": "On restricted Hartree–Fock orbitals, in x2c-TZVPPall, plus MP2's change on going to x2c-QZVPPall with added diffuse functions. Hf to Hg instead have cc-pwCVTZ-PP and cc-pwCVQZ-PP, with core potentials. The valence is correlated, with any shells just under it, and the rest is frozen. It isn't extrapolated to a complete basis.", "thermal_terms": "An ideal gas at 1 bar, of rigid rotors with PBE0-D3(BJ)'s unscaled harmonic vibrations. The entropy of modes under about 100 cm⁻¹ is damped by Grimme's formula. Only one conformer counts, so entropies and free energies of floppy molecules are rough. All the methods share these terms, and the spin–orbit shift.", "charges_and_bond_orders": "Intrinsic charges and spin populations come from the DFT code's own form of intrinsic atomic orbitals, and bond orders are Wiberg–Mayer indices in similar orbitals.", "spin_orbit_coupling": "Only degenerate radicals' first-order lowering is counted, from their PBE0 orbitals, or for a free atom from the DFT code's built-in PBE atom."}, "check_against_measurements": "On 25 measured binding enthalpies of neutral ligands (mostly CO on transition metals, and amines and ethers on group 13), ωB97M-V is off by a mean of 13 kJ/mol (12%), and misses the marks that were set beforehand. Its changes between like molecules are 52% off, and 23 of the 27 clear ones have the right sign. The other methods' mean errors are PBE0-D3(BJ) 14% (a miss), r²SCAN-D4 17% (a miss), ωB97M(2) 27% (a miss), CCSD(T) 9.9% on 18. CCSD(T)'s leaves out 2 cases with a free Cu atom or opposed spins, withheld by a rule made after this check showed that such values can be far off.", "check_of_the_search": "Of 139 random reactions that were searched again, with 2.5 times the effort and other random starts, 0 of 263 species and 2 of 32 saddles came out over 4 kJ/mol lower. The largest fall in a barrier was 41 kJ/mol (13%). The reaction enthalpies moved by a mean of 0.1 kJ/mol (0.04%). That leaves out 1 whose repeat hadn't ended.", "products_less_reactants": {"enthalpy_at_298_K_kJ_per_mol": {"ωB97M-V": 53.6, "PBE0-D3(BJ)": 57.3, "r²SCAN-D4": 58.7, "ωB97M(2)": 55.8, "CCSD(T)": 56.6}, "agreement": "The 5 values agree on its sign. They span 5 kJ/mol, or 10% of ωB97M-V's.", "its_parts_kJ_per_mol": {"ωB97M-V electronic energy": 59.6, "spin–orbit shift": 0.0, "PBE0-D3(BJ) zero-point energy": -6.2, "heating to 298 K": 0.2}, "PBE0-D3(BJ)_entropy_at_298_K_J_per_mol_K": 152, "ωB97M-V_Gibbs_energy_at_1_bar_kJ_per_mol": {"298 K": 8, "500 K": -23, "700 K": -52}, "D3(BJ)_dispersion's_part_of_PBE0's_value_kJ_per_mol": 19.0}, "the_broken_bond_in_PBE0-D3(BJ)": {"ligand": "SMe2", "distances_Å": {"Ga–S": 2.568}, "bond_order": 0.43, "relaxed_force_constant_N_per_m": 41, "ligand's_intrinsic_charge_e": 0.28, "ligand's_Bader_charge_e": 0.11, "electronic_energy_to_part_the_unrelaxed_fragments_kJ_per_mol": 76, "their_relaxation_afterwards_kJ_per_mol": {"the rest": -12, "the ligand": -1}}, "ceilings_on_the_rate": {"method": "A rough ceiling, as no path was searched: the equilibrium constant, times the rate at which the two products would rejoin if every collision of hard spheres 5 Å across did so, and at most kT/h. A barrier to rejoining, a change of spin or the need to line up makes the real rate lower, perhaps by powers of ten. It's the forward rate alone, in the high-pressure limit, so a small molecule at a reactor's pressure can be far slower, and a surface far faster. The rates aren't checked against measurements, and an error of 10 kJ/mol changes one 8-fold at 300 °C. The methods share their entropies, whose error can be tenfold too, and isn't in the spread.", "200 °C": {"log10_of_the_rate_per_s": {"ωB97M-V": 11.8, "PBE0-D3(BJ)": 11.4, "r²SCAN-D4": 11.3, "ωB97M(2)": 11.6, "CCSD(T)": 11.5}, "spread_across_methods_in_powers_of_ten": 0.6, "in_ωB97M-V": {"set_by": "the products' parting", "ΔH_kJ_per_mol": 51, "log10_of_the_prefactor_of_exp(−ΔH/RT)_per_s": 17.4}}, "300 °C": {"log10_of_the_rate_per_s": {"ωB97M-V": 12.8, "PBE0-D3(BJ)": 12.4, "r²SCAN-D4": 12.3, "ωB97M(2)": 12.6, "CCSD(T)": 12.5}, "spread_across_methods_in_powers_of_ten": 0.5, "in_ωB97M-V": {"set_by": "the products' parting", "ΔH_kJ_per_mol": 49, "log10_of_the_prefactor_of_exp(−ΔH/RT)_per_s": 17.3}}, "400 °C": {"log10_of_the_rate_per_s": {"ωB97M-V": 13.1, "PBE0-D3(BJ)": 13.1, "r²SCAN-D4": 13.0, "ωB97M(2)": 13.1, "CCSD(T)": 13.1}, "spread_across_methods_in_powers_of_ten": 0.1, "at the cap that kT/h sets": ["ωB97M-V", "ωB97M(2)", "CCSD(T)"]}}, "species": [{"species": "GaMe3(SMe2)", "name": "(dimethyl sulfide)trimethylgallium", "formula": "C5H15GaS", "spin": "singlet", "starts_relaxed": {"by the learned potential": 40, "by DFT, until clearly higher": 1}, "in_PBE0-D3(BJ)": {"bonds_to_the_centre": [{"ligand": "Me", "count": 3, "distances_Å": {"Ga–C": 1.978}, "bond_order": 0.86, "relaxed_force_constant_N_per_m": 216, "ligand's_intrinsic_charge_e": -0.34}, {"ligand": "SMe2", "count": 1, "distances_Å": {"Ga–S": 2.568}, "bond_order": 0.43, "relaxed_force_constant_N_per_m": 41, "ligand's_intrinsic_charge_e": 0.28}], "angles_degrees": {"C–Ga–C": [118, 119], "C–Ga–S": [97, 98, 100]}, "centre's_charge_e": {"intrinsic": 0.75, "Bader": 1.31}, "dipole_moment_D": 3.71, "highest_filled_level_eV": -6.85, "orbital_gap_eV": 6.47, "zero_point_energy_kJ_per_mol": 484.1, "entropy_at_298_K_J_per_mol_K": 493, "strongest_harmonic_infrared_bands_[cm⁻¹,km/mol]": [[560, 76], [738, 109], [760, 82], [3034, 60], [3122, 63]], "atoms_Å": "Ga 0.000 0.000 0.000; C -1.630 -1.101 0.209; H -2.136 -1.192 -0.756; H -2.345 -0.657 0.905; H -1.398 -2.111 0.553; C -0.229 1.965 -0.175; H -1.090 2.341 0.380; H 0.655 2.530 0.133; H -0.398 2.202 -1.230; C 1.607 -0.814 -0.827; H 2.476 -0.155 -0.786; H 1.410 -1.023 -1.882; H 1.870 -1.764 -0.356; C -0.223 1.089 3.248; S 0.816 -0.124 2.432; C 2.360 0.784 2.329; H -1.226 0.667 3.295; H -0.249 2.013 2.673; H 0.138 1.274 4.259; H 2.219 1.712 1.775; H 2.742 0.990 3.328; H 3.064 0.150 1.793"}}, {"species": "GaMe3", "name": "trimethylgallium (TMGa)", "formula": "C3H9Ga", "spin": "singlet", "starts_relaxed": {"by the learned potential": 16, "by DFT, until clearly higher": 1}, "in_PBE0-D3(BJ)": {"bonds_to_the_centre": [{"ligand": "Me", "count": 3, "distances_Å": {"Ga–C": 1.963}, "bond_order": 0.87, "relaxed_force_constant_N_per_m": 228, "ligand's_intrinsic_charge_e": -0.32}], "angles_degrees": {"C–Ga–C": [119, 120, 121]}, "centre's_charge_e": {"intrinsic": 0.96, "Bader": 1.32}, "dipole_moment_D": 0.02, "highest_filled_level_eV": -7.41, "orbital_gap_eV": 6.9, "zero_point_energy_kJ_per_mol": 279.1, "entropy_at_298_K_J_per_mol_K": 363, "strongest_harmonic_infrared_bands_[cm⁻¹,km/mol]": [[578, 88], [742, 48], [769, 67], [778, 57], [1222, 43]], "atoms_Å": "Ga 0.000 0.000 0.000; C -1.648 0.258 -1.034; H -2.503 -0.160 -0.495; H -1.580 -0.283 -1.982; H -1.853 1.307 -1.251; C 1.175 1.512 0.440; H 2.030 1.514 -0.244; H 1.577 1.424 1.451; H 0.670 2.474 0.342; C 0.517 -1.806 0.576; H 0.737 -1.819 1.646; H -0.250 -2.553 0.368; H 1.435 -2.108 0.063"}}, {"species": "Me2S", "name": "dimethyl sulfide", "formula": "C2H6S", "smiles": "CSC", "spin": "singlet"}], "run_times": ["search over shapes, conformers and spins, with the learned potential OrbMol-v2, 3 runs (9 to 22 atoms): 14 to 224 s each on 4 vCPUs (AMD EPYC).", "PBE0-D3(BJ) relaxations and vibrations, in the DFT code (22 atoms): 186 s on 8 vCPUs (AMD EPYC).", "single points in four functionals, with PBE0's charges and bond orders, in the DFT code (22 atoms): 116 s on 8 vCPUs (AMD EPYC).", "PBE0-D3(BJ) relaxations and vibrations, in the DFT code, 2 runs (9 to 13 atoms): 12 to 44 s each on 4 vCPUs (AMD EPYC).", "single points in four functionals, with PBE0's charges and bond orders, in the DFT code, 2 runs (9 to 13 atoms): 29 to 55 s each on 4 vCPUs (AMD EPYC).", "CCSD(T) in a triple-zeta basis, and MP2 in a quadruple-zeta one, in the DFT code (22 atoms): 253 s on 32 vCPUs (AMD EPYC).", "CCSD(T) in a triple-zeta basis, and MP2 in a quadruple-zeta one, in the DFT code (13 atoms): 19 s on 16 vCPUs (AMD EPYC).", "CCSD(T) in a triple-zeta basis, and MP2 in a quadruple-zeta one, in the DFT code (9 atoms): 10 s on 8 vCPUs (AMD EPYC).", "PBE0-D3(BJ) single points of the two unrelaxed fragments, in the DFT code (13 atoms): 11 s on 4 vCPUs (AMD EPYC)."]}